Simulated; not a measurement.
{"material": "amorphous SiO₂/largely crystalline HfO₂ with an oxide layer of 75% Rb and 25% U", "family": "dipole layers between amorphous silica and largely crystalline hafnia", "design": {"dopant": "Rb", "codopant": "U", "share": 25}, "added_cations_1e14_per_cm2": {"Rb": 5.44, "U": 1.81}, "method": "Learned potentials made this structure. NEP89 quenched the two films, and PET-MAD relaxed them, and then, with every mass set to 25 u, melted the middle of the stack at 5000 K, held it at 3200 K for 4.5 ps, cooled it to 1400 K in 9 ps and then to 100 K, and relaxed it. r²SCAN at 500 eV (PAW, Γ point, dipole correction) then relaxed it for up to 12 steps, towards 0.12 eV/Å. Atoms tagged 0 stayed where the potentials put them, and those tagged 2 moved as one body. The undoped stacks' and crystalline oxides' values were calculated beforehand in the DFT code, with the same PAW files. A threshold shift is the vacuum step of a blank, which is the same stack with a layer of HfO₂, less this stack's.", "check_against_measurements": "This method missed its check: for six elements, differences between mean shifts were 0.32 V off, where 0.25 was allowed and predicting no change gives 0.44. That supports a large change's direction, and not its size. The other quantities are unchecked. No measured shift was compared for Rb. No measured shift was compared for U.", "limits": "There is no silicon channel, gate metal or fixed charge, and the layer was put at the interface by hand. The potentials have no explicit long-range electrostatics. PET-MAD's energies favour large dipoles more than r²SCAN's do, so it probably exaggerates differences between layers. The slab's free faces can set its gap. The melt's height is fixed by an assumed volume for each oxide, which the added thickness mostly repeats.", "note": "This is one small glass. Its step scatters from glass to glass by 0.6 to 1.2 V, depending on the layer, so only the mean of many is a prediction. A state's shares are as the DFT code divides it among the atoms, and another division would give other shares.", "zero_of_the_shifts": "The blank only adds HfO₂ to HfO₂, which should shift nothing, yet its vacuum step lies 0.26 ± 0.05 V from that of the stack with no layer, for an unknown cause. So the zero of these shifts is unsure by about that much, and those from the blank were mostly more negative than the measured ones.", "threshold_shift_of_all_cells_V": {"mean": -1.321, "standard_error": 0.109, "cells": 113, "mean_from_the_stack_with_no_layer": -1.048}, "r2SCAN": {"vacuum_step_hafnia_less_silica_eV": -0.462, "slab_gap_eV": 1.854, "highest_filled_state_shares": {"Si": 0.03, "O": 0.89, "Hf": 0.01, "Rb": 0.01, "U": 0.06}, "lowest_empty_state_shares": {"Si": 0.0, "O": 0.09, "Hf": 0.0, "Rb": 0.0, "U": 0.9}, "threshold_shift_V": -1.046, "largest_force_left_eV_per_angstrom": 0.103, "dopants": {"Rb": {"effective_coordination_number": 5.33, "oxygen_bond_angstrom": 2.912, "share_of_its_oxygens_on_Si": 0.7, "share_of_its_oxygens_on_Hf": 0.19}, "U": {"effective_coordination_number": 4.98, "oxygen_bond_angstrom": 2.039, "share_of_its_oxygens_on_Si": 0.08, "share_of_its_oxygens_on_Hf": 0.67}}, "Si_O_Si_bridges": 47, "oxygens_on_one_Si": 3, "O_O_bonds": 0}, "structure_from_the_learned_potentials": {"cell_angstrom": [10.5, 10.5, 30.0], "elements": "Si O O O O O O Si O Si O O Si O Si Si O O O O O O O Si O Si Si Si O Si O O Si O Si O O O Si Si O O O O O O Si Si O O O O O O Si Si O O O O O Si Si O O O O Si O Si O Si O Hf Hf O Hf Hf Hf O O Hf Hf O O Hf Hf O Hf O O O O O O O Hf O Hf Hf O O O Hf O O O O O O Hf O O Hf O O O Hf O O O Hf O O O Hf O Hf O O O O O O O Hf Hf O Hf Hf O O O O Rb O Rb O O Rb O U O Rb O O Rb O Rb O U", "tags": "00010101010100010110011010101001110000010110100111100011001011001011111012222121222122121121212221111221221122111111122222211221112121211221211111111111111111111", "positions_angstrom": [[4.192, 7.309, 6.402], [10.113, 2.678, 7.078], [5.676, 0.878, 5.28], [3.638, 4.947, 12.663], [7.445, 2.252, 6.785], [1.653, 9.743, 11.972], [2.158, 2.069, 6.556], [2.974, 9.041, 11.306], [2.629, 6.923, 6.174], [0.764, 2.302, 12.422], [1.363, 6.406, 8.502], [2.395, 8.392, 9.93], [7.486, 5.762, 8.736], [6.693, 7.176, 8.623], [5.198, 10.013, 6.099], [8.327, 0.269, 9.939], [8.448, 8.192, 6.535], [7.457, 5.235, 10.264], [8.171, 7.2, 11.819], [10.499, 6.681, 6.134], [5.989, 3.708, 5.412], [3.366, 3.002, 10.767], [0.096, 7.3, 10.692], [3.377, 1.341, 7.352], [9.973, 8.746, 12.865], [1.363, 6.176, 6.874], [0.078, 10.097, 12.172], [5.959, 2.256, 6.162], [4.079, 10.25, 11.253], [1.162, 3.162, 7.238], [6.44, 9.789, 7.12], [7.899, 4.8, 12.803], [1.556, 6.972, 9.994], [9.546, 10.49, 10.972], [8.837, 1.728, 7.382], [5.156, 6.067, 6.042], [8.263, 9.516, 8.938], [6.666, 4.734, 7.782], [5.213, 7.354, 9.24], [9.44, 4.637, 13.375], [4.788, 8.552, 5.496], [4.866, 2.635, 12.944], [4.615, 6.104, 10.051], [4.737, 2.256, 7.262], [6.836, 0.361, 10.603], [1.644, 3.34, 8.793], [6.424, 5.077, 6.188], [5.722, 9.778, 11.32], [6.118, 9.548, 12.799], [2.168, 2.739, 13.095], [10.168, 3.474, 12.492], [8.926, 6.031, 8.053], [8.643, 1.626, 8.99], [3.774, 10.405, 6.768], [3.578, 3.33, 12.408], [7.198, 5.884, 11.781], [4.245, 7.67, 7.999], [7.83, 5.786, 5.687], [5.524, 8.572, 10.237], [1.404, 4.589, 6.551], [10.171, 6.082, 13.071], [9.772, 7.31, 12.08], [8.938, 6.659, 6.542], [8.978, 0.225, 6.77], [0.148, 0.936, 13.132], [2.813, 1.052, 8.849], [2.347, 5.968, 10.937], [2.251, 2.275, 9.849], [1.066, 1.848, 10.875], [3.94, 6.2, 11.606], [5.702, 6.197, 12.218], [8.029, 9.513, 7.328], [4.685, 2.116, 17.349], [9.574, 1.476, 24.294], [4.326, 9.309, 23.193], [0.828, 7.87, 24.717], [6.075, 1.474, 24.294], [0.865, 3.076, 19.294], [9.574, 6.725, 24.292], [4.313, 4.336, 21.009], [2.576, 8.192, 22.9], [7.824, 9.312, 23.196], [2.576, 6.722, 24.29], [6.114, 4.162, 19.111], [0.822, 5.429, 24.659], [0.825, 4.059, 23.191], [9.555, 5.77, 20.604], [7.82, 5.432, 24.666], [2.582, 0.507, 20.551], [0.821, 6.849, 20.867], [7.826, 2.624, 24.72], [2.592, 7.1, 19.018], [6.076, 2.944, 22.904], [7.854, 6.823, 20.671], [7.826, 7.873, 24.72], [4.325, 7.87, 24.719], [7.824, 4.062, 23.194], [4.83, 9.501, 16.296], [7.966, 8.301, 19.087], [6.132, 0.461, 20.609], [0.684, 6.57, 16.313], [2.575, 2.942, 22.899], [4.323, 2.621, 24.718], [4.242, 8.276, 19.505], [7.82, 0.183, 24.668], [9.563, 0.223, 22.709], [7.542, 9.291, 17.417], [2.436, 1.857, 18.98], [0.828, 2.62, 24.718], [2.571, 0.218, 22.708], [2.621, 5.657, 20.569], [2.531, 9.58, 19.128], [4.434, 1.617, 20.53], [4.226, 3.03, 19.067], [9.711, 7.081, 18.86], [7.737, 9.548, 20.777], [8.185, 6.127, 16.665], [0.826, 9.308, 23.192], [9.574, 8.197, 22.905], [6.07, 0.222, 22.708], [0.822, 0.18, 24.661], [4.325, 4.06, 23.191], [2.572, 5.468, 22.707], [5.455, 9.872, 18.988], [0.82, 1.586, 20.834], [6.076, 6.722, 24.293], [6.069, 5.471, 22.707], [6.059, 5.707, 20.535], [0.843, 9.567, 21.086], [6.776, 1.484, 18.828], [4.326, 0.179, 24.664], [9.42, 4.259, 14.918], [6.076, 8.195, 22.905], [7.875, 1.633, 21.028], [9.563, 5.472, 22.708], [7.873, 3.044, 19.561], [9.618, 0.486, 20.565], [9.575, 2.946, 22.905], [2.575, 1.473, 24.291], [0.885, 8.311, 19.479], [4.325, 5.428, 24.663], [4.319, 6.835, 20.912], [7.82, 4.352, 21.112], [2.648, 4.352, 19.016], [9.792, 1.106, 16.246], [9.33, 4.471, 19.04], [5.964, 2.877, 10.01], [4.304, 9.576, 21.113], [6.005, 7.266, 19.045], [3.95, 0.389, 14.051], [7.013, 1.154, 15.783], [9.863, 5.346, 16.891], [0.806, 4.314, 20.946], [3.235, 6.91, 15.341], [9.587, 1.941, 19.03], [0.582, 3.817, 17.283], [7.452, 8.344, 14.676], [9.764, 9.592, 19.085], [6.29, 3.72, 14.996], [3.575, 7.768, 12.19], [5.976, 0.314, 17.151]]}, "structure_after_r2SCAN": {"cell_angstrom": [10.5, 10.5, 30.0], "elements": "Si O O O O O O Si O Si O O Si O Si Si O O O O O O O Si O Si Si Si O Si O O Si O Si O O O Si Si O O O O O O Si Si O O O O O O Si Si O O O O O Si Si O O O O Si O Si O Si O Hf Hf O Hf Hf Hf O O Hf Hf O O Hf Hf O Hf O O O O O O O Hf O Hf Hf O O O Hf O O O O O O Hf O O Hf O O O Hf O O O Hf O O O Hf O Hf O O O O O O O Hf Hf O Hf Hf O O O O Rb O Rb O O Rb O U O Rb O O Rb O Rb O U", "tags": "00010101010100010110011010101001110000010110100111100011001011001011111012222121222122121121212221111221221122111111122222211221112121211221211111111111111111111", "positions_angstrom": [[4.192, 7.309, 6.402], [10.113, 2.678, 7.078], [5.676, 0.878, 5.28], [3.662, 4.93, 12.631], [7.445, 2.252, 6.785], [1.661, 9.718, 11.968], [2.158, 2.069, 6.556], [2.994, 9.035, 11.307], [2.629, 6.923, 6.174], [0.778, 2.292, 12.413], [1.363, 6.406, 8.502], [2.423, 8.397, 9.922], [7.486, 5.762, 8.736], [6.693, 7.176, 8.623], [5.198, 10.013, 6.099], [8.327, 0.268, 9.939], [8.448, 8.192, 6.535], [7.469, 5.209, 10.249], [8.184, 7.191, 11.76], [10.499, 6.681, 6.134], [5.989, 3.708, 5.412], [3.372, 3.005, 10.747], [0.11, 7.335, 10.66], [3.377, 1.341, 7.352], [9.973, 8.741, 12.848], [1.363, 6.176, 6.874], [0.089, 10.091, 12.154], [5.959, 2.256, 6.162], [4.093, 10.245, 11.273], [1.162, 3.162, 7.238], [6.44, 9.789, 7.12], [7.913, 4.798, 12.779], [1.571, 6.988, 9.984], [9.557, 10.486, 10.956], [8.837, 1.728, 7.382], [5.156, 6.067, 6.042], [8.263, 9.516, 8.938], [6.666, 4.734, 7.782], [5.213, 7.354, 9.24], [9.462, 4.641, 13.328], [4.788, 8.552, 5.496], [4.881, 2.601, 12.897], [4.628, 6.09, 10.034], [4.737, 2.256, 7.262], [6.838, 0.36, 10.601], [1.644, 3.34, 8.793], [6.424, 5.077, 6.188], [5.734, 9.773, 11.323], [6.156, 9.512, 12.788], [2.181, 2.741, 13.079], [10.179, 3.464, 12.457], [8.926, 6.031, 8.053], [8.643, 1.626, 8.99], [3.774, 10.405, 6.768], [3.592, 3.314, 12.387], [7.213, 5.872, 11.754], [4.245, 7.67, 7.999], [7.83, 5.786, 5.687], [5.514, 8.585, 10.218], [1.404, 4.589, 6.551], [10.184, 6.08, 13.007], [9.78, 7.318, 12.04], [8.938, 6.659, 6.542], [8.978, 0.225, 6.77], [0.17, 0.924, 13.116], [2.813, 1.052, 8.849], [2.354, 5.972, 10.92], [2.255, 2.273, 9.844], [1.079, 1.832, 10.868], [3.948, 6.186, 11.581], [5.722, 6.196, 12.193], [8.029, 9.513, 7.328], [5.06, 1.756, 17.018], [10.03, 0.976, 24.02], [4.783, 8.81, 22.92], [1.284, 7.37, 24.444], [6.532, 0.974, 24.021], [1.339, 2.582, 18.965], [10.03, 6.226, 24.019], [4.785, 3.85, 20.749], [3.032, 7.693, 22.627], [8.28, 8.812, 22.923], [3.032, 6.222, 24.016], [6.556, 3.75, 18.841], [1.278, 4.93, 24.386], [1.282, 3.559, 22.918], [10.039, 5.269, 20.366], [8.276, 4.932, 24.393], [3.025, 0.043, 20.284], [1.326, 6.362, 20.694], [8.283, 2.124, 24.447], [3.055, 6.603, 18.76], [6.532, 2.445, 22.631], [8.35, 6.339, 20.308], [8.283, 7.374, 24.447], [4.781, 7.371, 24.445], [8.28, 3.562, 22.921], [5.168, 9.157, 15.972], [8.46, 7.685, 18.592], [6.576, -0.074, 20.334], [0.914, 6.364, 16.023], [3.032, 2.442, 22.626], [4.78, 2.121, 24.445], [4.696, 7.799, 19.23], [8.277, -0.317, 24.395], [10.02, -0.277, 22.436], [7.96, 9.01, 17.178], [2.889, 1.362, 18.675], [1.284, 2.121, 24.444], [3.027, -0.282, 22.434], [3.097, 5.164, 20.31], [2.979, 9.106, 18.874], [4.841, 1.123, 20.303], [4.714, 2.54, 18.83], [10.371, 6.524, 18.662], [8.171, 9.063, 20.412], [8.605, 6.263, 16.922], [1.282, 8.809, 22.919], [10.03, 7.697, 22.632], [6.527, -0.278, 22.435], [1.278, -0.32, 24.388], [4.782, 3.56, 22.918], [3.028, 4.968, 22.434], [5.783, 9.459, 18.659], [1.246, 1.094, 20.504], [6.532, 6.223, 24.02], [6.526, 4.971, 22.433], [6.531, 5.256, 20.263], [1.272, 9.104, 20.832], [7.026, 1.12, 18.628], [4.782, -0.32, 24.391], [9.424, 4.282, 14.876], [6.533, 7.696, 22.632], [8.323, 1.128, 20.744], [10.019, 4.972, 22.434], [8.29, 2.557, 19.305], [10.032, -0.038, 20.258], [10.031, 2.447, 22.632], [3.032, 0.973, 24.018], [1.388, 7.819, 19.283], [4.781, 4.929, 24.39], [4.784, 6.349, 20.639], [8.287, 3.866, 20.849], [3.133, 3.844, 18.771], [10.105, 0.086, 16.179], [9.625, 4.063, 18.708], [5.975, 2.872, 10.034], [4.789, 9.072, 20.84], [6.45, 6.832, 18.771], [4.006, 0.387, 14.124], [7.432, 0.806, 15.587], [10.232, 5.12, 16.819], [1.222, 3.812, 20.613], [3.437, 6.839, 15.064], [9.999, 1.474, 18.729], [0.987, 3.586, 17.067], [7.362, 7.944, 14.531], [10.247, 9.047, 18.768], [6.498, 3.355, 14.95], [3.594, 7.752, 12.173], [6.334, -0.058, 16.884]]}, "run_times": ["melt and quench of 2 cells with the learned potential PET-MAD, 64 runs (161 atoms): 2,244 to 7,553 s each on 4 vCPUs (AMD EPYC, Intel Xeon).", "r²SCAN relaxation, 122 runs (161 atoms): 326 to 2,683 s each on 16 vCPUs (AMD EPYC, Intel Xeon).", "HSE06 single point, 2 runs (161 atoms): 611 to 837 s each on 16 vCPUs (AMD EPYC)."]}